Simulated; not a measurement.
{"formula": "Ca2HgF6", "space_group": "Immm", "property": "relaxed structure and formation energy", "method": {"name": "r²SCAN", "program": "dft", "known_error": "On oxides and halides in our tests, it missed measured formation enthalpies by 0.07 eV per atom and volumes by 1% on average. Its competing phases and elements may have used any of our builds. Put on one zero, their energies agreed within 0.13 meV per atom in nine of ten, but about one magnetic run in fifty ended in another state."}, "notes": ["A learned potential took the relaxation's first steps, and DFT finished it. No distortion of lower symmetry was looked for, except any that an order of spins or orbitals brings, so the crystal may be unstable against one.", "The values with spin–orbit coupling rest on a further run, with no atom moved. All the others leave it out.", "The hull is built from a list of measured and predicted phases of these elements, in the same method. Most of those were relaxed by a learned potential and then loosely by DFT, which in a few left the potential's cell as it was.", "A label such as F1 counts that element's sites, in the structure's order.", "The formation energy is relative to fcc Ca, solid Hg and F₂ molecules.", "Our list of phases has no other structure of this formula, so none was compared.", "The gap of a halide in r²SCAN is typically 25 to 35% too narrow, by our tests.", "With spin–orbit coupling a gap in r²SCAN is usually too narrow, so it needn't be nearer the real one than the gap without."], "structure": {"cell": {"a": 3.866, "b": 5.486, "c": 11.645}, "sites": [["Ca", "4i", 0, 0, 0.3325], ["Hg", "2a", 0, 0, 0], ["F", "4h", 0, 0.243, 0.5], ["F", "8l", 0, 0.2531, 0.1691]], "relaxed_in": "r²SCAN", "before_relaxation": {"source": "a calculated one from the Alexandria database", "space_group": "Immm", "cell": {"a": 3.917, "b": 5.566, "c": 11.839}, "sites": [["Ca", "4i", 0, 0, 0.3318], ["Hg", "2a", 0, 0, 0], ["F", "4h", 0, 0.2426, 0.5], ["F", "8l", 0, 0.2541, 0.1696]]}}, "values": {"formation_energy_eV_per_atom": -3.366, "energy_above_hull_meV_per_atom": 1, "cohesive_energy_eV_per_atom": 4.47, "band_gap_eV": 3.68, "gap_is_direct": false, "least_direct_gap_eV": 3.69, "density_g_per_cm3": 5.31, "volume_Å3_per_atom": 13.72, "magnetic_order": "none", "formation_energy_with_spin_orbit_eV_per_atom": -3.359, "band_gap_with_spin_orbit_eV": 3.5, "least_direct_gap_with_spin_orbit_eV": 3.53, "dimensions_of_bonding": 3, "is_polar": false, "nearest_neighbours_Å": {"Ca–F": 2.36, "Hg–F": 2.39}, "neighbours": {"Ca": "8 F at 2.36 Å [CaF₈ cube]", "Hg": "8 F (4 at 2.39 and 4 at 2.41 Å) [HgF₈ cube]", "F1": "2 Ca at 2.36 Å and 2 Hg at 2.39 Å", "F2": "3 Ca at 2.36 Å and 1 Hg at 2.41 Å"}, "shortest_distances_of_other_pairs_Å": {"Ca–Ca": 3.87, "Hg–Hg": 3.87, "Ca–Hg": 3.87}, "lowest_mixture_of_other_formulas": [{"formula": "CaF2", "space_group": "Fm-3m", "share_of_atoms": 0.583, "formation_energy_eV_per_atom": -4.245, "structure_is_from": "the Materials Project"}, {"formula": "CaHg4F10", "space_group": "I4/m", "share_of_atoms": 0.417, "formation_energy_eV_per_atom": -2.14, "structure_is_by_analogy": true}], "energy_above_that_mixture_meV_per_atom": 1}, "notes_on_the_results": {"notes": ["Through its 8 F, Ca shares edges with 7 Ca and 5 Hg. Through its 8 F, Hg shares edges with 10 Ca and 2 Hg.", "The relaxed crystal is itself among the listed phases, one from Alexandria.", "No moments survive from a start with parallel spins.", "The band gap is indirect, from the zone-boundary point k = (0, 0, 1) to Γ. The least direct gap lies at Γ. Here k is in the reciprocal axes of the conventional cell."]}, "run_times": {"relaxation_and_ground_state": ["The learned potential PET-MAD, first guess at the structure, which DFT may not use (9 atoms): 16 s on 4 vCPUs (AMD EPYC).", "r²SCAN single point, 2 runs (9 atoms): 4 s (48 k-points) and 7 s (72 k-points, spin-polarised) on 4 vCPUs (AMD EPYC).", "r²SCAN relaxation (9 atoms, 72 k-points, 6 steps): 12 s on 4 vCPUs (Intel Xeon).", "r²SCAN relaxation (9 atoms, 320 k-points, 2 steps): 7 s on 16 vCPUs (Intel Xeon).", "r²SCAN single point with band energies, 2 runs (9 atoms, 72 k-points): 9 s (bands at 8 k-points) and 13 s (bands at 96 k-points) on 4 vCPUs (Intel Xeon).", "r²SCAN+SOC single point with band energies (9 atoms, 48 k-points, bands at 11 k-points): 16 s on 4 vCPUs (Intel Xeon).", "r²SCAN+SOC single point with band energies (9 atoms, 48 k-points, with a search for the band edges over many further k-points): 7 s on 16 vCPUs (AMD EPYC).", "Together these used 8.9 vCPU-minutes."]}}